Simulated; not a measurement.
{"formula": "BaSr11Al4O16F4", "space_group": "P422", "property": "Bader charges", "method": {"name": "r²SCAN, with Bader's analysis of the density", "program": "our DFT code", "known_error": "In our tests on over 100 crystals, our DFT code's and VASP's mean charges of an element differed by 0.01 e in the median, and by about 0.3 e at most, in perchlorates, where our DFT code's match a calculation with all the electrons."}, "notes": ["Sites are numbered by element in the order of the structure's list, and are given only where an element's atoms differ by 0.05 e or more.", "A Bader charge is not an oxidation state: in a salt it's usually smaller, and in an alloy it also counts how the atoms share the space.", "Our own script averages the atoms' charges, and gives any maximum of the density on a bond between two like atoms of a non-metal or metalloid to those atoms.", "The remaining notes are on the crystal's structure and ground state.", "The gap in r²SCAN is typically 20 to 30% too narrow, by our tests."], "structure": {"cell": {"a": 6.794, "c": 11.163}, "sites": [["Ba", "1a", 0, 0, 0], ["Sr", "1b", 0, 0, 0.5], ["Sr", "1c", 0.5, 0.5, 0], ["Sr", "1d", 0.5, 0.5, 0.5], ["Sr", "8p", 0.1689, 0.3327, 0.2513], ["Al", "2e", 0.5, 0, 0], ["Al", "2f", 0.5, 0, 0.5], ["O", "8p", 0.1423, 0.3586, 0.6015], ["O", "8p", 0.1447, 0.3625, 0.8972], ["F", "2g", 0, 0, 0.2566], ["F", "2h", 0.5, 0.5, 0.2535]], "relaxed_in": "r²SCAN", "starting_structure": "a calculated one from the Materials Project"}, "values": {"mean_charges_e": {"Ba": 1.57, "Sr": 1.6, "Al": 2.53, "O": -1.62, "F": -0.87}, "charges_of_unlike_sites_e": {"Sr1": 1.64, "Sr2": 1.64, "Sr3": 1.64, "Sr4": 1.59}, "mean_basin_volumes_Å3": {"Ba": 22.4, "Sr": 15.9, "Al": 3.5, "O": 15.8, "F": 12.8}}, "ground_state": {"method": "r²SCAN", "program": "our DFT code", "energy_above_hull_meV_per_atom": 1, "magnetic_order": "none"}, "run_times": {"this_property": ["Our DFT code, r²SCAN single point with Bader charges (36 atoms, 72 k-points): 23 s on 16 vCPUs (AMD EPYC)."]}}